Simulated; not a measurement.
{"subject": "A step of wet etching: the Y–O bond of YF₂(H₂O)–OY(OH)₂(H₂O), attacked in water by H₃PO₄, with 3 further water molecules", "context": "The cluster is a free molecule that stands for one site of Y₂O₃, with no lattice to hold it. A metal starts with at most four neighbours here, fewer than it has in many solids, and so may react far more easily than its film. Its levels include its uptake of water, which is taken to be fast, so they aren't like for like with a nonmetal's. It can take up only the case's own few waters, which it shares with any second metal, so it may still have too few. The etchant is met in hot phosphoric acid. Clusters and etchants are crossed systematically, so this needn't be a workable etch, and one step's rate isn't a film's etch rate.", "cluster_smiles": "[OH][Y]([OH])(<-[OH2])[O:2][Y:1](<-[OH2])([F])[F]", "etchant_smiles": "[OH:3]P(O)(O)=O", "numbered_atoms": "1 is the centre, 2 leaves it, and 3 or an atom like it attacks. Protons on N, O, S and halogens are free to move, so the names are of the starting forms.", "total_charge": 0, "method": {"search": "A learned potential (OrbMol-v2), with a correction for the solvent that we fitted to DFT, searched at random for the complexes, intermediates and saddles, with protons passing directly or by way of the other molecules. It kept only paths on which the named etchant breaks the named bond, though a water may bind the centre too, and which leave the cluster's other bonds whole. So an attack by another of the molecules, on another bond or on a capping group may be faster. It also left out structures with a further bridge to a metal, which can be much lower. Most of that search ran on a quicker network that we taught to copy the potential, which then refined the lowest. A second search tried more of the waters on each metal, and other ways of sharing them and their protons, at the minima and saddles of the likelier paths, and a third did so again at those that then seemed to decide the barrier. DFT converged those that seemed clearly lower, and ωB97M-V chose among them. B3LYP-D4 binds each of a metal's ligands about 10 kJ/mol more weakly than ωB97M-V. That, and its liking for H₃O⁺, were then allowed for in choosing those forms, the paths and the side wells. All structures are closed shells, so no path by way of radicals, or of the solid's own electrons and holes, was searched.", "structures_and_vibrations": "B3LYP-D4 in PySCF, in a C-PCM continuum of water with SMD's radii (but at least 2 Å for metals), then converged the lowest candidates, followed each saddle downhill to both its ends by relaxations in short steps, and gave the vibrations, by differences of its forces. Its basis is def2-SVP on H to F, and def2-TZVP on heavier atoms without the main groups' f functions, with diffuse functions on N, chalcogens and halogens. Every structure, vibration and energy here is from DFT or beyond. ", "energies": "Final energies are single points by PySCF, in the def2-TZVPD basis with density fitting, in SMD's continuum of water at 25 °C, with SMD18's radii for Br and I and at least 2 Å for each metal. Elements past Kr have def2's scalar-relativistic core potentials, and there is no other relativity, no spin–orbit coupling and no counterpoise correction. The second continuum is C-PCM, with 1.2 times the van der Waals radii (1.32 Å for H, and at least 2.4 Å for metals) and no surface tensions. The values in a vacuum are on the same structures. There most ions with two or more negative charges don't bind their last electrons, which only the basis holds in. CCSD(T) is a composite estimate of its basis limit in a vacuum, with ωB97M-V's solvation energy added: Hartree–Fock in quadruple zeta, MP2's correlation extrapolated from triple and quadruple zeta (both by PySCF), and Psi4's DLPNO-CCSD(T) less its local MP2 in triple zeta, with its normal cut-offs, but for a tight one on pairs and looser ones on triples. The bases are jun-cc-pV(n+d)Z for H, B to F and Al to Cl, cc-pwCVnZ for the d block, and aug-cc-pwCVnZ less its highest diffuse shell for the heavier p block, with core potentials from Cu on. The d block's outer cores and the heavier p block's d shells are correlated, and other cores are frozen. On 14 small reactions of ours, the local approximation was 0.014 eV (0.6% of their mean size) from canonical CCSD(T) on average, and at most 0.04 eV (3%), and bound every complex a little too weakly.", "charges_and_bond_orders": "Charges, Wiberg's bond orders (both in intrinsic atomic orbitals) and frontier levels are ωB97M-V's in SMD. Atoms are numbered by their lines in that point's own structure, and angles are in degrees.", "free_energies": "A free energy adds to each method's energy the zero-point and thermal terms of a rigid rotor and harmonic oscillator, with Grimme's free-rotor entropy for soft modes, at 1 mol/L. Each state is the lowest arrangement that was found for it, with no symmetry number or entropy of conformers, so values are for one bond. Changes of conformer and of hydrogen bonds, the moves of protons away from an intermediate's centre or within the reactants' and products' complexes, and a metal's uptake of water are all taken to be fast.", "barriers_and_rates": "The barrier is the largest rise in free energy along the path, from the separate reactants, their complex, or any intermediate that is reached before that rise's top. B3LYP-D4, with estimated thermal terms, judges which minima off the path are so reached. But where such a minimum seemed deep enough to raise the barrier, and its way in lay within about 30 kJ/mol of that top, ωB97M-V at 25 °C settles it for all methods. Every method's barrier is along the path that is lowest by ωB97M-V, which needn't be its own lowest. Rates are Eyring's, with no tunnelling or recrossing. The continuum is that of pure water at 25 °C at every temperature, which is a rough stand-in for a hot or concentrated bath, and its own entropy is counted in the energy. Bringing molecules together costs a gas's entropy here, so a barrier from the separate reactants probably grows too fast with temperature, by roughly 15 kJ/mol in 100 K, and these rates give no reliable activation energy."}, "known_errors": "These calculations missed their check against measurements, in every method. On 31 measured rates of molecules in water, ωB97M-V's barriers are 13 kJ/mol (17%) off on average, which is over a hundredfold in rate. It orders 49 of 53 clearly different pairs of molecules' rates rightly, but its differences are about as far off as the measured ones are large. Against 19 etch rates of Si, Ge and their compounds, each taken as one site's barrier, it's 27 kJ/mol (30%) off, and orders only 16 of 21 clear pairs rightly, so it doesn't predict selectivities. Its 22 activation energies are 30 kJ/mol (51%) too low on average. No molecule tested an oxidation, fluoride's attack on Si, or any bond of Si or Ge but Si–O, and nothing tested HfO₂, ZrO₂, a low-k film or any III–V compound but AlN. For metals, ωB97M-V's barriers are 15 kJ/mol (29%) too low on average for eight exchanges on dissolved Al and Ga. Against nine etch rates of metals' oxides they are 44 (54%) too low, and order only 8 of 14 clear pairs rightly. In our own tests, three new searches in place of the one, with an earlier and less thorough way of following them up, moved 102 barriers by 4 kJ/mol (6%) on average, 13 of them by over 10, and by at most 26. Converging and vibrating the structures again in a triple-zeta basis on every atom moved 21 smaller cases' barriers by 1.2 kJ/mol (1.4%) on average, and by at most 4. The forces leave out the grid's response. Adding it, on a finer grid, moved 34 structures' free energies by 0.3 kJ/mol on average (0.4% of a typical barrier), and by at most 3.", "separate_reactants": {"about": "The zero of every level is the cluster alone at 1 mol/L, and the etchant together with its waters at 1 mol/L, each in the continuum. The cluster's form has OH(Y) and OH(Y)(Y) in place of the named form's O(Y)(Y) and OH₂(Y), since none was found that is clearly lower by ωB97M-V. Its metal has taken up no more water there, so the other levels include any that it then binds.", "cluster": {"centre": "Y6", "centre's_charge": 1.68, "centre's_neighbours": [{"atoms": "Y6–O5", "group": "OH(Y), which leaves", "length_ang": 2.232, "bond_order": 0.49, "charge": -0.84, "hydrogen_bonds_accepted": 0}, {"atoms": "Y6–O7", "group": "OH", "length_ang": 2.183, "bond_order": 0.58, "charge": -0.89, "hydrogen_bonds_accepted": 1, "angle_from_the_leaving_atom": 100}, {"atoms": "Y6–F8", "group": "F", "length_ang": 2.096, "bond_order": 0.62, "charge": -0.65, "hydrogen_bonds_accepted": 0, "angle_from_the_leaving_atom": 113}, {"atoms": "Y6–F9", "group": "F", "length_ang": 2.098, "bond_order": 0.61, "charge": -0.65, "hydrogen_bonds_accepted": 0, "angle_from_the_leaving_atom": 111}], "highest_filled_eV": -10.547, "lowest_empty_eV": 0.451}, "etchant_with_its_waters": {"molecules": "H₃PO₄ + 3 H₂O", "highest_filled_eV": -11.023, "imaginary_modes_counted_as_real_per_cm": ["14i"]}}, "mechanism": "binding first: the metal takes a new group, beside its waters or in place of one, and the bond breaks afterwards", "lowest_path_found": [{"point": "the reactants' complex", "molecules": "Y₂H₁₄O₈F₂²⁺ + HPO₄²⁻", "free_energy_at_25_C_kJ_per_mol": {"ωB97M-V": -142.8, "PBE0-D3(BJ)": -130.8, "r²SCAN-D4": -141.6, "LC-ωPBE-D3(BJ)": -140.6, "ωB97M-V in C-PCM": -172.5}, "energy_without_thermal_terms_by_ωB97M-V_kJ_per_mol": -218.5, "centre": "Y6", "centre's_charge": 1.61, "centre's_neighbours": [{"atoms": "Y6–O5", "group": "OH(Y), which leaves", "length_ang": 2.213, "bond_order": 0.51, "charge": -0.82, "hydrogen_bonds_accepted": 0}, {"atoms": "Y6–O7", "group": "OH₂", "length_ang": 2.363, "bond_order": 0.33, "charge": -0.74, "hydrogen_bonds_accepted": 0, "angle_from_the_leaving_atom": 87}, {"atoms": "Y6–F8", "group": "F", "length_ang": 2.154, "bond_order": 0.51, "charge": -0.61, "hydrogen_bonds_accepted": 1, "angle_from_the_leaving_atom": 93}, {"atoms": "Y6–F9", "group": "F", "length_ang": 2.09, "bond_order": 0.65, "charge": -0.63, "hydrogen_bonds_accepted": 0, "angle_from_the_leaving_atom": 116}, {"atoms": "Y6–O17", "group": "OH₂", "length_ang": 2.344, "bond_order": 0.34, "charge": -0.74, "hydrogen_bonds_accepted": 0, "angle_from_the_leaving_atom": 120}]}, {"point": "saddle 1", "what": "Between the two ends of its descents, Y6–O13 forms.", "unstable_mode_per_cm": "86i", "that_mode_mostly_changes": ["Y6–O13"], "free_energy_at_25_C_kJ_per_mol": {"ωB97M-V": -138.9, "PBE0-D3(BJ)": -124.7, "r²SCAN-D4": -137.3, "LC-ωPBE-D3(BJ)": -135.6, "ωB97M-V in C-PCM": -174.0}, "energy_without_thermal_terms_by_ωB97M-V_kJ_per_mol": -217.9, "centre": "Y6", "centre's_charge": 1.58, "centre's_neighbours": [{"atoms": "Y6–O5", "group": "OH(Y), which leaves", "length_ang": 2.22, "bond_order": 0.5, "charge": -0.82, "hydrogen_bonds_accepted": 0}, {"atoms": "Y6–O7", "group": "OH₂", "length_ang": 2.36, "bond_order": 0.33, "charge": -0.74, "hydrogen_bonds_accepted": 0, "angle_from_the_leaving_atom": 88}, {"atoms": "Y6–F8", "group": "F", "length_ang": 2.153, "bond_order": 0.51, "charge": -0.61, "hydrogen_bonds_accepted": 1, "angle_from_the_leaving_atom": 93}, {"atoms": "Y6–F9", "group": "F", "length_ang": 2.084, "bond_order": 0.66, "charge": -0.62, "hydrogen_bonds_accepted": 0, "angle_from_the_leaving_atom": 111}, {"atoms": "Y6–O13", "group": "O(P)", "length_ang": 3.212, "bond_order": 0.07, "charge": -1.01, "hydrogen_bonds_accepted": 2, "angle_from_the_leaving_atom": 79}, {"atoms": "Y6–O17", "group": "OH₂", "length_ang": 2.37, "bond_order": 0.32, "charge": -0.75, "hydrogen_bonds_accepted": 0, "angle_from_the_leaving_atom": 131}]}, {"point": "intermediate 1", "what": "an intermediate with the bond whole, and a new group other than water on the metal", "molecules": "Y₂H₁₅PO₁₂F₂", "free_energy_at_25_C_kJ_per_mol": {"ωB97M-V": -181.3, "PBE0-D3(BJ)": -155.5, "r²SCAN-D4": -172.7, "LC-ωPBE-D3(BJ)": -172.5, "ωB97M-V in C-PCM": -227.0}, "energy_without_thermal_terms_by_ωB97M-V_kJ_per_mol": -254.6, "centre": "Y6", "centre's_charge": 1.46, "centre's_neighbours": [{"atoms": "Y6–O5", "group": "OH(Y), which leaves", "length_ang": 2.252, "bond_order": 0.48, "charge": -0.81, "hydrogen_bonds_accepted": 0}, {"atoms": "Y6–O7", "group": "OH₂", "length_ang": 2.405, "bond_order": 0.31, "charge": -0.74, "hydrogen_bonds_accepted": 0, "angle_from_the_leaving_atom": 93}, {"atoms": "Y6–F8", "group": "F", "length_ang": 2.168, "bond_order": 0.5, "charge": -0.61, "hydrogen_bonds_accepted": 1, "angle_from_the_leaving_atom": 90}, {"atoms": "Y6–F9", "group": "F", "length_ang": 2.121, "bond_order": 0.6, "charge": -0.65, "hydrogen_bonds_accepted": 0, "angle_from_the_leaving_atom": 102}, {"atoms": "Y6–O13", "group": "O(P)", "length_ang": 2.301, "bond_order": 0.39, "charge": -0.99, "hydrogen_bonds_accepted": 1, "angle_from_the_leaving_atom": 89}, {"atoms": "Y6–O17", "group": "OH₂", "length_ang": 2.427, "bond_order": 0.29, "charge": -0.7, "hydrogen_bonds_accepted": 0, "angle_from_the_leaving_atom": 170}], "imaginary_modes_counted_as_real_per_cm": ["27i"]}, {"point": "saddle 2", "what": "Between the two ends of its descents, Y6–O14 forms.", "unstable_mode_per_cm": "94i", "that_mode_mostly_changes": ["Y6–O14"], "free_energy_at_25_C_kJ_per_mol": {"ωB97M-V": -166.9, "PBE0-D3(BJ)": -137.9, "r²SCAN-D4": -156.8, "LC-ωPBE-D3(BJ)": -156.6, "ωB97M-V in C-PCM": -218.3}, "energy_without_thermal_terms_by_ωB97M-V_kJ_per_mol": -243.3, "centre": "Y6", "centre's_charge": 1.44, "centre's_neighbours": [{"atoms": "Y6–O5", "group": "OH(Y), which leaves", "length_ang": 2.288, "bond_order": 0.41, "charge": -0.84, "hydrogen_bonds_accepted": 0}, {"atoms": "Y6–O7", "group": "OH₂", "length_ang": 2.446, "bond_order": 0.27, "charge": -0.74, "hydrogen_bonds_accepted": 0, "angle_from_the_leaving_atom": 81}, {"atoms": "Y6–F8", "group": "F", "length_ang": 2.128, "bond_order": 0.59, "charge": -0.65, "hydrogen_bonds_accepted": 0, "angle_from_the_leaving_atom": 168}, {"atoms": "Y6–F9", "group": "F", "length_ang": 2.153, "bond_order": 0.52, "charge": -0.6, "hydrogen_bonds_accepted": 1, "angle_from_the_leaving_atom": 92}, {"atoms": "Y6–O13", "group": "O(P)", "length_ang": 2.3, "bond_order": 0.4, "charge": -0.98, "hydrogen_bonds_accepted": 1, "angle_from_the_leaving_atom": 87}, {"atoms": "Y6–O14", "group": "O(P)", "length_ang": 3.003, "bond_order": 0.11, "charge": -1.08, "hydrogen_bonds_accepted": 1, "angle_from_the_leaving_atom": 82}, {"atoms": "Y6–O17", "group": "OH₂", "length_ang": 2.44, "bond_order": 0.29, "charge": -0.7, "hydrogen_bonds_accepted": 0, "angle_from_the_leaving_atom": 89}]}, {"point": "intermediate 2", "what": "an intermediate with the bond whole, and a new group other than water on the metal", "molecules": "Y₂H₁₅PO₁₂F₂", "free_energy_at_25_C_kJ_per_mol": {"ωB97M-V": -188.2, "PBE0-D3(BJ)": -155.5, "r²SCAN-D4": -178.0, "LC-ωPBE-D3(BJ)": -175.7, "ωB97M-V in C-PCM": -242.4}, "energy_without_thermal_terms_by_ωB97M-V_kJ_per_mol": -262.4, "centre": "Y6", "centre's_charge": 1.38, "centre's_neighbours": [{"atoms": "Y6–O5", "group": "OH(Y), which leaves", "length_ang": 2.304, "bond_order": 0.4, "charge": -0.84, "hydrogen_bonds_accepted": 0}, {"atoms": "Y6–O7", "group": "OH₂", "length_ang": 2.449, "bond_order": 0.27, "charge": -0.71, "hydrogen_bonds_accepted": 0, "angle_from_the_leaving_atom": 86}, {"atoms": "Y6–F8", "group": "F", "length_ang": 2.137, "bond_order": 0.57, "charge": -0.66, "hydrogen_bonds_accepted": 0, "angle_from_the_leaving_atom": 175}, {"atoms": "Y6–F9", "group": "F", "length_ang": 2.189, "bond_order": 0.47, "charge": -0.62, "hydrogen_bonds_accepted": 1, "angle_from_the_leaving_atom": 89}, {"atoms": "Y6–O13", "group": "O(P)", "length_ang": 2.398, "bond_order": 0.34, "charge": -0.99, "hydrogen_bonds_accepted": 1, "angle_from_the_leaving_atom": 89}, {"atoms": "Y6–O14", "group": "O(P)", "length_ang": 2.399, "bond_order": 0.35, "charge": -1.04, "hydrogen_bonds_accepted": 0, "angle_from_the_leaving_atom": 86}, {"atoms": "Y6–O17", "group": "OH₂", "length_ang": 2.461, "bond_order": 0.28, "charge": -0.7, "hydrogen_bonds_accepted": 0, "angle_from_the_leaving_atom": 88}]}, {"point": "saddle 3", "what": "Between the two ends of its descents, Y6–O5 breaks.", "unstable_mode_per_cm": "89i", "that_mode_mostly_changes": ["O5–Y6"], "free_energy_at_25_C_kJ_per_mol": {"ωB97M-V": -147.1, "PBE0-D3(BJ)": -124.6, "r²SCAN-D4": -144.1, "LC-ωPBE-D3(BJ)": -139.1, "ωB97M-V in C-PCM": -197.0}, "energy_without_thermal_terms_by_ωB97M-V_kJ_per_mol": -225.8, "note": "By ωB97M-V, with the thermal terms, it lies under a neighbouring minimum, and so is no barrier from that side.", "centre": "Y6", "centre's_charge": 1.48, "centre's_neighbours": [{"atoms": "Y6–O5", "group": "OH(Y), which leaves", "length_ang": 3.129, "bond_order": 0.09, "charge": -0.84, "hydrogen_bonds_accepted": 1}, {"atoms": "Y6–O7", "group": "OH₂", "length_ang": 2.381, "bond_order": 0.33, "charge": -0.76, "hydrogen_bonds_accepted": 0, "angle_from_the_leaving_atom": 52}, {"atoms": "Y6–F8", "group": "F", "length_ang": 2.106, "bond_order": 0.61, "charge": -0.64, "hydrogen_bonds_accepted": 0, "angle_from_the_leaving_atom": 133}, {"atoms": "Y6–F9", "group": "F", "length_ang": 2.157, "bond_order": 0.5, "charge": -0.61, "hydrogen_bonds_accepted": 1, "angle_from_the_leaving_atom": 81}, {"atoms": "Y6–O13", "group": "O(P)", "length_ang": 2.392, "bond_order": 0.32, "charge": -1.0, "hydrogen_bonds_accepted": 1, "angle_from_the_leaving_atom": 77}, {"atoms": "Y6–O14", "group": "O(P)", "length_ang": 2.34, "bond_order": 0.39, "charge": -1.04, "hydrogen_bonds_accepted": 0, "angle_from_the_leaving_atom": 72}, {"atoms": "Y6–O17", "group": "OH₂", "length_ang": 2.415, "bond_order": 0.31, "charge": -0.69, "hydrogen_bonds_accepted": 0, "angle_from_the_leaving_atom": 149}]}, {"point": "the products' complex", "molecules": "YH₄PO₆F₂²⁻ + YH₁₁O₆²⁺", "free_energy_at_25_C_kJ_per_mol": {"ωB97M-V": -146.2, "PBE0-D3(BJ)": -132.5, "r²SCAN-D4": -146.8, "LC-ωPBE-D3(BJ)": -141.7, "ωB97M-V in C-PCM": -178.7}, "energy_without_thermal_terms_by_ωB97M-V_kJ_per_mol": -241.2, "centre": "Y6", "centre's_charge": 1.56, "centre's_neighbours": [{"atoms": "Y6–O5", "group": "OH₂(Y), which leaves", "length_ang": 3.669, "bond_order": 0, "charge": -0.73, "hydrogen_bonds_accepted": 0}, {"atoms": "Y6–O7", "group": "OH", "length_ang": 2.221, "bond_order": 0.5, "charge": -0.87, "hydrogen_bonds_accepted": 2}, {"atoms": "Y6–F8", "group": "F", "length_ang": 2.153, "bond_order": 0.51, "charge": -0.63, "hydrogen_bonds_accepted": 1}, {"atoms": "Y6–F9", "group": "F", "length_ang": 2.096, "bond_order": 0.65, "charge": -0.63, "hydrogen_bonds_accepted": 0}, {"atoms": "Y6–O13", "group": "O(P)", "length_ang": 2.247, "bond_order": 0.48, "charge": -1.0, "hydrogen_bonds_accepted": 0}, {"atoms": "Y6–O17", "group": "OH₂", "length_ang": 2.427, "bond_order": 0.28, "charge": -0.74, "hydrogen_bonds_accepted": 0}]}], "barrier": {"at_25_C_kJ_per_mol": {"ωB97M-V": 42.0, "PBE0-D3(BJ)": 31.0, "r²SCAN-D4": 34.0, "LC-ωPBE-D3(BJ)": 36.7, "ωB97M-V in C-PCM": 63.6}, "range_over_the_methods_kJ_per_mol": 32.6, "that_range_as_percent_of_ωB97M-V's_barrier": 78, "by_ωB97M-V_it_runs": "from intermediate 2 to the products' complex", "its_parts_by_ωB97M-V_kJ_per_mol": {"energy_in_a_vacuum": -27.9, "the_continuum": 49.1, "zero_point_energy": 11.9, "thermal_enthalpy": -8.8, "minus_T_times_entropy": 17.7}, "the_same_rise_by_the_structures'_B3LYP-D4_kJ_per_mol": 19.4}, "rates": [{"celsius": 25, "barrier_by_ωB97M-V_kJ_per_mol": 42.0, "log10_of_the_rate_per_second_with_1_mol_per_L_of_etchant": {"ωB97M-V": 5.4, "PBE0-D3(BJ)": 7.4, "r²SCAN-D4": 6.8, "LC-ωPBE-D3(BJ)": 6.4, "ωB97M-V in C-PCM": 1.6}}, {"celsius": 80, "barrier_by_ωB97M-V_kJ_per_mol": 44.8, "log10_of_the_rate_per_second_with_1_mol_per_L_of_etchant": {"ωB97M-V": 6.2, "PBE0-D3(BJ)": 8.1, "r²SCAN-D4": 7.6, "LC-ωPBE-D3(BJ)": 7.2, "ωB97M-V in C-PCM": 3.0}}, {"celsius": 160, "barrier_by_ωB97M-V_kJ_per_mol": 49.1, "log10_of_the_rate_per_second_with_1_mol_per_L_of_etchant": {"ωB97M-V": 7.0, "PBE0-D3(BJ)": 8.8, "r²SCAN-D4": 8.3, "LC-ωPBE-D3(BJ)": 8.0, "ωB97M-V in C-PCM": 4.4}}], "another_path": {"mechanism": "binding first: the metal takes a new group, beside its waters or in place of one, and the bond breaks afterwards", "points": ["the reactants' complex", "saddle 1", "intermediate 1", {"point": "saddle 4", "what": "Between the two ends of its descents, H24 moves from O14 to O5.", "unstable_mode_per_cm": "796i", "that_mode_mostly_changes": ["O5–H24", "O14–H24"], "free_energy_at_25_C_kJ_per_mol": {"ωB97M-V": -156.4, "PBE0-D3(BJ)": -138.8, "r²SCAN-D4": -157.4, "LC-ωPBE-D3(BJ)": -153.1, "ωB97M-V in C-PCM": -185.8}, "energy_without_thermal_terms_by_ωB97M-V_kJ_per_mol": -234.1, "note": "By ωB97M-V, with the thermal terms, it lies under a neighbouring minimum, and so is no barrier from that side.", "centre": "Y6", "centre's_charge": 1.49, "centre's_neighbours": [{"atoms": "Y6–O5", "group": "OH(Y), which leaves", "length_ang": 2.423, "bond_order": 0.28, "charge": -0.76, "hydrogen_bonds_accepted": 1}, {"atoms": "Y6–O7", "group": "OH₂", "length_ang": 2.404, "bond_order": 0.31, "charge": -0.69, "hydrogen_bonds_accepted": 0, "angle_from_the_leaving_atom": 79}, {"atoms": "Y6–F8", "group": "F", "length_ang": 2.171, "bond_order": 0.48, "charge": -0.62, "hydrogen_bonds_accepted": 1, "angle_from_the_leaving_atom": 83}, {"atoms": "Y6–F9", "group": "F", "length_ang": 2.107, "bond_order": 0.63, "charge": -0.63, "hydrogen_bonds_accepted": 0, "angle_from_the_leaving_atom": 165}, {"atoms": "Y6–O13", "group": "O(P)", "length_ang": 2.249, "bond_order": 0.47, "charge": -1.0, "hydrogen_bonds_accepted": 0, "angle_from_the_leaving_atom": 80}, {"atoms": "Y6–O17", "group": "OH₂", "length_ang": 2.351, "bond_order": 0.35, "charge": -0.73, "hydrogen_bonds_accepted": 0, "angle_from_the_leaving_atom": 96}], "other_changing_bonds": [{"atoms": "O5–H24", "length_ang": 1.23, "bond_order": 0.39}, {"atoms": "O14–H24", "length_ang": 1.193, "bond_order": 0.43}]}, {"point": "intermediate 3", "what": "an intermediate with the bond whole, and a new group other than water on the metal", "molecules": "Y₂H₁₅PO₁₂F₂", "free_energy_at_25_C_kJ_per_mol": {"ωB97M-V": -153.8, "PBE0-D3(BJ)": -135.7, "r²SCAN-D4": -151.6, "LC-ωPBE-D3(BJ)": -149.8, "ωB97M-V in C-PCM": -173.4}, "energy_without_thermal_terms_by_ωB97M-V_kJ_per_mol": -238.6, "centre": "Y6", "centre's_charge": 1.5, "centre's_neighbours": [{"atoms": "Y6–O5", "group": "OH₂(Y), which leaves", "length_ang": 2.507, "bond_order": 0.22, "charge": -0.69, "hydrogen_bonds_accepted": 0}, {"atoms": "Y6–O7", "group": "OH₂", "length_ang": 2.401, "bond_order": 0.31, "charge": -0.69, "hydrogen_bonds_accepted": 0, "angle_from_the_leaving_atom": 78}, {"atoms": "Y6–F8", "group": "F", "length_ang": 2.168, "bond_order": 0.48, "charge": -0.62, "hydrogen_bonds_accepted": 1, "angle_from_the_leaving_atom": 79}, {"atoms": "Y6–F9", "group": "F", "length_ang": 2.099, "bond_order": 0.65, "charge": -0.63, "hydrogen_bonds_accepted": 0, "angle_from_the_leaving_atom": 167}, {"atoms": "Y6–O13", "group": "O(P)", "length_ang": 2.223, "bond_order": 0.51, "charge": -1.01, "hydrogen_bonds_accepted": 0, "angle_from_the_leaving_atom": 78}, {"atoms": "Y6–O17", "group": "OH₂", "length_ang": 2.347, "bond_order": 0.35, "charge": -0.73, "hydrogen_bonds_accepted": 0, "angle_from_the_leaving_atom": 95}], "imaginary_modes_counted_as_real_per_cm": ["37i"]}, {"point": "saddle 5", "what": "Between the two ends of its descents, Y6–O5 breaks.", "unstable_mode_per_cm": "90i", "that_mode_mostly_changes": ["O5–Y6"], "free_energy_at_25_C_kJ_per_mol": {"ωB97M-V": -141.7, "PBE0-D3(BJ)": -123.2, "r²SCAN-D4": -140.5, "LC-ωPBE-D3(BJ)": -136.2, "ωB97M-V in C-PCM": -176.8}, "energy_without_thermal_terms_by_ωB97M-V_kJ_per_mol": -227.2, "centre": "Y6", "centre's_charge": 1.5, "centre's_neighbours": [{"atoms": "Y6–O5", "group": "OH₂(Y), which leaves", "length_ang": 3.059, "bond_order": 0.09, "charge": -0.68, "hydrogen_bonds_accepted": 0}, {"atoms": "Y6–O7", "group": "OH", "length_ang": 2.219, "bond_order": 0.53, "charge": -0.9, "hydrogen_bonds_accepted": 1, "angle_from_the_leaving_atom": 71}, {"atoms": "Y6–F8", "group": "F", "length_ang": 2.156, "bond_order": 0.51, "charge": -0.62, "hydrogen_bonds_accepted": 1, "angle_from_the_leaving_atom": 96}, {"atoms": "Y6–F9", "group": "F", "length_ang": 2.094, "bond_order": 0.65, "charge": -0.63, "hydrogen_bonds_accepted": 0, "angle_from_the_leaving_atom": 161}, {"atoms": "Y6–O13", "group": "O(P)", "length_ang": 2.271, "bond_order": 0.45, "charge": -1.01, "hydrogen_bonds_accepted": 0, "angle_from_the_leaving_atom": 78}, {"atoms": "Y6–O17", "group": "OH₂", "length_ang": 2.43, "bond_order": 0.28, "charge": -0.73, "hydrogen_bonds_accepted": 0, "angle_from_the_leaving_atom": 68}]}, "the products' complex"], "barrier_at_25_C_kJ_per_mol": {"ωB97M-V": 46.5, "PBE0-D3(BJ)": 32.4, "r²SCAN-D4": 37.6, "LC-ωPBE-D3(BJ)": 39.6, "ωB97M-V in C-PCM": 69.0}}, "net_reaction": {"about": "That bond's reaction with the neutral reagent, between separate molecules in the continuum with no explicit water, each at 1 mol/L but for water, which is pure. The form of [OH][Y]([OH])(<-[OH2])[O][Y](<-[OH2])([F])[F] that is used has OH(Y) and OH(Y)(Y) in place of the named form's O(Y)(Y) and OH₂(Y), since none was found that is clearly lower by ωB97M-V. Against eight measured equilibria, ωB97M-V's net reactions are 28 kJ/mol (109%) too favourable for the four in which HF replaces a borate's OH, and 6 (47%) off on average for the rest.", "smiles": "O=P(O)(O)O + [OH][Y]([OH])(<-[OH2])[O][Y](<-[OH2])([F])[F] >> O=P(O)(O)[O][Y](<-[OH2])([F])[F] + [OH][Y]([OH])([OH])<-[OH2]", "free_energy_at_25_C_kJ_per_mol": {"ωB97M-V": -25.3, "PBE0-D3(BJ)": -20.7, "r²SCAN-D4": -20.8, "LC-ωPBE-D3(BJ)": -24.7, "CCSD(T)": -27.0, "ωB97M-V in C-PCM": -8.0}, "energy_without_thermal_terms_by_ωB97M-V_kJ_per_mol": -21.8}, "other_saddles_or_held_points": {"about": "These are the structures' own B3LYP-D4 energies, with no thermal terms, above the reactants' complex. None is on the paths above.", "list": [{"between": ["the products' complex", "intermediate 1"], "is_a_saddle": true, "energy_kJ_per_mol": 6.1, "changing_bonds_ang": ["O–Y 3.15"]}]}, "starts_in_the_search": 10337, "doubts": ["Some of these results are doubtful; see the notes after them."], "series": ["MF₂(H₂O)–OM(OH)₂(H₂O), in which what changes is the element M", "YF₂(H₂O)–OY(OH)₂(H₂O) with each etchant"], "structures_ang": {"the separate cluster": ["O -1.307 -0.184 2.841", "Y 0.202 -0.568 1.391", "O 1.516 -2.129 1.977", "O 1.244 1.373 0.673", "O -0.793 -1.107 -0.535", "Y -0.757 0.159 -2.373", "O 0.264 1.927 -1.601", "F -2.675 0.580 -3.107", "F 0.430 -0.724 -3.862", "H -1.448 -0.585 3.709", "H 1.535 -2.689 2.763", "H -1.217 -1.977 -0.599", "H 2.211 1.433 0.646", "H 0.887 1.665 -0.259", "H -0.092 2.825 -1.662"], "the reactants' complex": ["O 3.184 0.920 -2.265", "Y 1.758 0.876 -0.726", "O 0.323 1.277 1.124", "O 3.070 -0.064 1.018", "O 0.887 -1.184 -1.017", "Y 0.149 -2.593 0.522", "O -1.780 -2.842 -0.821", "F 1.672 -2.023 1.934", "F 0.689 -4.594 0.252", "O -4.451 1.005 0.252", "P -2.952 0.579 -0.247", "O -2.421 1.728 -1.093", "O -2.109 0.380 1.025", "O -3.200 -0.709 -1.011", "O 2.636 2.993 0.053", "O 0.011 1.891 -1.882", "O -1.478 -1.886 2.054", "H 3.880 1.062 -2.913", "H -0.633 0.945 1.092", "H 3.968 -0.357 0.800", "H 2.605 -0.848 1.429", "H -2.383 -3.570 -0.610", "H -2.354 -2.002 -0.886", "H -4.455 1.836 0.754", "H 0.643 1.121 2.024", "H 0.697 -1.422 -1.936", "H 3.557 3.236 -0.136", "H 2.465 3.289 0.961", "H 0.001 1.871 -2.850", "H -0.959 1.809 -1.570", "H -1.199 -1.732 2.969", "H -1.819 -0.992 1.700"], "saddle 1": ["O 3.206 0.922 -2.305", "Y 1.795 0.920 -0.751", "O 0.357 1.363 1.094", "O 3.080 -0.043 1.003", "O 0.849 -1.108 -1.008", "Y 0.025 -2.435 0.570", "O -1.819 -2.831 -0.848", "F 1.482 -1.797 2.021", "F 0.688 -4.396 0.335", "O -4.282 0.896 0.404", "P -2.862 0.486 -0.295", "O -2.375 1.700 -1.072", "O -1.897 0.124 0.849", "O -3.234 -0.713 -1.150", "O 2.692 3.032 0.007", "O 0.047 1.964 -1.887", "O -1.702 -2.067 2.151", "H 3.885 1.049 -2.973", "H -0.539 0.894 1.030", "H 3.929 -0.448 0.768", "H 2.543 -0.752 1.458", "H -2.405 -3.573 -0.635", "H -2.416 -2.013 -0.976", "H -4.210 1.685 0.965", "H 0.687 1.207 1.991", "H 0.658 -1.369 -1.921", "H 3.616 3.268 -0.172", "H 2.507 3.345 0.907", "H 0.030 1.945 -2.856", "H -0.917 1.843 -1.570", "H -1.448 -1.937 3.078", "H -1.970 -1.162 1.789"], "intermediate 1": ["O 3.346 0.932 -2.330", "Y 1.904 0.942 -0.808", "O 0.360 1.626 0.915", "O 2.980 -0.055 1.075", "O 1.043 -1.115 -1.010", "Y -0.329 -2.038 0.519", "O -1.928 -2.690 -1.155", "F 1.052 -1.459 2.087", "F 0.253 -4.077 0.444", "O -3.887 0.955 0.666", "P -2.728 0.496 -0.385", "O -2.253 1.738 -1.117", "O -1.589 -0.114 0.469", "O -3.409 -0.552 -1.242", "O 2.889 2.992 0.005", "O 0.163 1.921 -2.026", "O -1.992 -2.654 2.175", "H 4.026 1.122 -2.983", "H -0.428 1.015 0.844", "H 2.302 -0.609 1.559", "H 3.371 0.539 1.734", "H -2.446 -3.494 -1.004", "H -2.588 -1.931 -1.251", "H -3.609 1.687 1.241", "H 0.687 1.539 1.823", "H 1.283 -1.635 -1.790", "H 3.828 3.188 -0.144", "H 2.681 3.334 0.889", "H 0.128 1.782 -2.984", "H -0.791 1.836 -1.682", "H -1.785 -3.267 2.898", "H -2.534 -1.953 2.570"], "saddle 2": ["O 3.151 0.804 -2.010", "Y 1.672 1.070 -0.543", "O 0.319 1.930 1.255", "O 2.618 -0.055 1.327", "O 0.450 -0.784 -0.817", "Y -0.863 -1.702 0.816", "O -1.819 -2.859 -1.115", "F -2.341 -2.694 1.983", "F 0.618 -1.341 2.335", "O -4.179 1.200 0.638", "P -2.796 0.728 -0.074", "O -2.376 1.943 -0.870", "O -1.800 0.384 1.069", "O -3.061 -0.539 -0.867", "O 2.838 3.085 0.132", "O 0.049 2.289 -1.727", "O 0.471 -3.740 0.677", "H 3.931 0.877 -2.569", "H -0.529 1.395 1.278", "H 3.354 -0.664 1.154", "H 1.909 -0.591 1.784", "H -2.347 -3.651 -0.932", "H -2.465 -2.124 -1.267", "H -4.600 0.494 1.157", "H 0.687 1.898 2.150", "H 0.308 -1.093 -1.722", "H 3.453 3.516 -0.483", "H 2.365 3.802 0.583", "H -0.905 2.148 -1.412", "H 0.036 2.206 -2.692", "H 1.410 -3.685 0.915", "H 0.441 -4.247 -0.150"], "intermediate 2": ["O 3.159 0.767 -2.004", "Y 1.657 1.060 -0.530", "O 0.420 2.063 1.266", "O 2.494 -0.135 1.338", "O 0.415 -0.759 -0.888", "Y -1.078 -1.650 0.625", "O -1.801 -3.117 -1.198", "F -2.474 -2.635 1.909", "F 0.409 -1.329 2.200", "O -4.158 1.172 0.717", "P -2.708 0.823 0.086", "O -2.382 2.021 -0.769", "O -1.719 0.574 1.251", "O -2.785 -0.528 -0.632", "O 2.922 3.060 0.025", "O 0.046 2.321 -1.705", "O 0.318 -3.677 0.650", "H 3.961 1.179 -2.348", "H -0.432 1.535 1.354", "H 3.197 -0.782 1.173", "H 1.726 -0.643 1.743", "H -1.871 -4.073 -1.052", "H -2.663 -2.840 -1.548", "H -4.508 0.467 1.287", "H 0.831 2.071 2.143", "H 0.186 -0.938 -1.811", "H 3.543 3.443 -0.615", "H 2.492 3.812 0.462", "H -0.900 2.208 -1.369", "H 0.009 2.209 -2.667", "H 1.174 -3.544 1.087", "H 0.520 -4.134 -0.182"], "saddle 3": ["O 3.196 1.147 -2.388", "Y 1.754 0.964 -0.818", "O 0.667 1.419 1.272", "O 2.716 -0.740 0.509", "O 0.446 -0.626 -1.611", "Y -1.164 -2.119 0.619", "O 0.110 -3.067 -1.156", "F -2.162 -3.972 0.668", "F 0.752 -1.990 1.600", "O -4.060 0.743 0.516", "P -2.611 0.390 -0.113", "O -2.313 1.546 -1.027", "O -1.616 0.189 1.056", "O -2.689 -1.003 -0.762", "O 2.994 2.823 0.151", "O 0.080 2.469 -1.547", "O -2.180 -2.088 2.809", "H 3.932 1.754 -2.535", "H 0.542 2.348 1.518", "H 3.308 -1.374 0.076", "H 2.003 -1.278 0.962", "H -0.376 -3.534 -1.852", "H 0.348 -2.132 -1.523", "H -4.392 0.060 1.122", "H -0.250 1.007 1.242", "H -0.318 -0.341 -2.132", "H 2.610 3.406 0.825", "H 3.552 3.389 -0.404", "H -0.849 2.125 -1.360", "H 0.093 2.723 -2.482", "H -1.960 -1.352 3.402", "H -2.163 -2.887 3.360"], "the products' complex": ["O 2.611 2.994 0.065", "Y 1.854 1.045 0.036", "O 1.357 0.852 2.334", "O 1.496 -1.319 0.197", "O -0.443 1.503 -0.108", "Y -1.832 -1.543 -1.609", "O -0.990 0.326 -2.463", "F 0.119 -2.440 -1.765", "F -3.094 -2.640 -2.873", "O -2.480 -1.863 3.026", "P -1.591 -1.189 1.849", "O -0.166 -1.276 2.372", "O -1.800 -2.036 0.583", "O -2.091 0.237 1.621", "O 1.547 0.667 -2.257", "O 4.093 0.232 0.073", "O -3.486 -0.043 -0.659", "H 3.120 3.809 0.117", "H 0.983 1.621 2.790", "H 1.041 -1.764 -0.563", "H 0.914 -1.476 0.983", "H -1.481 0.863 -3.100", "H -0.779 1.176 -0.990", "H -3.432 -1.864 2.834", "H 0.717 0.087 2.474", "H -1.039 1.088 0.573", "H 1.900 1.312 -2.888", "H 0.554 0.543 -2.474", "H 4.297 -0.676 0.349", "H 4.835 0.782 0.373", "H -3.103 0.202 0.229", "H -3.633 0.791 -1.130"], "saddle 4": ["O 2.721 2.797 0.369", "Y 1.263 1.291 0.412", "O -0.619 2.693 0.899", "O 1.512 1.135 2.825", "O -0.307 -0.450 0.919", "Y -0.474 -2.298 -0.638", "O -1.699 -3.152 1.246", "F 1.512 -2.769 0.102", "F -0.908 -4.123 -1.597", "O -4.256 0.512 -1.249", "P -2.788 0.350 -1.015", "O -2.024 1.396 -1.954", "O -2.217 -1.045 -1.310", "O -2.379 0.707 0.465", "O 2.761 -0.524 0.258", "O 0.562 1.263 -1.714", "O 0.613 -1.206 -2.414", "H 3.402 3.464 0.493", "H -0.708 3.504 0.375", "H 1.282 0.315 3.289", "H 2.337 1.444 3.232", "H -2.183 -2.518 1.799", "H -2.301 -3.904 1.119", "H -1.391 0.114 0.773", "H -1.431 2.152 0.718", "H -0.245 -0.764 1.834", "H 3.487 -0.500 -0.382", "H 2.342 -1.432 0.191", "H 0.972 1.868 -2.348", "H -1.007 1.361 -1.870", "H 1.521 -1.479 -2.614", "H 0.649 -0.203 -2.212"], "intermediate 3": ["O 2.778 2.821 0.225", "Y 1.328 1.327 0.368", "O -0.603 2.662 0.782", "O 1.535 1.228 2.785", "O -0.276 -0.448 0.983", "Y -0.491 -2.378 -0.602", "O -1.671 -3.183 1.328", "F 1.475 -2.754 0.234", "F -0.879 -4.212 -1.547", "O -4.234 0.446 -1.342", "P -2.774 0.330 -1.006", "O -1.984 1.293 -2.028", "O -2.199 -1.092 -1.209", "O -2.416 0.799 0.426", "O 2.769 -0.533 0.299", "O 0.625 1.162 -1.742", "O 0.635 -1.321 -2.369", "H 3.461 3.496 0.283", "H -0.714 3.449 0.228", "H 1.996 1.952 3.239", "H 0.747 1.042 3.321", "H -2.202 -2.551 1.839", "H -2.215 -3.983 1.251", "H -1.191 0.019 0.895", "H -1.407 2.080 0.616", "H -0.185 -0.739 1.905", "H 3.487 -0.550 -0.352", "H 2.326 -1.431 0.267", "H 1.030 1.732 -2.411", "H -0.977 1.261 -1.918", "H 1.538 -1.613 -2.562", "H 0.686 -0.313 -2.186"], "saddle 5": ["O 2.550 2.786 0.757", "Y 1.839 0.882 0.262", "O 1.230 0.484 2.516", "O 1.485 -1.483 0.303", "O -0.472 1.180 0.008", "Y -1.572 -1.034 -1.794", "O -0.684 0.562 -3.055", "F 0.271 -2.145 -1.919", "F -2.841 -2.099 -3.073", "O -0.403 -1.563 2.322", "P -1.767 -1.343 1.686", "O -2.215 0.122 1.667", "O -1.855 -1.932 0.272", "O -2.782 -2.180 2.632", "O 1.568 1.097 -2.030", "O 4.041 0.091 -0.138", "O -3.335 0.335 -0.834", "H 2.979 3.537 1.178", "H 0.885 1.229 3.031", "H -1.136 0.913 0.714", "H 1.085 -1.803 -0.550", "H -1.163 1.374 -3.273", "H 0.652 0.898 -2.493", "H 0.818 -1.696 1.002", "H 0.550 -0.254 2.575", "H -0.855 1.914 -0.495", "H -3.707 -2.131 2.341", "H 2.273 0.876 -2.656", "H 4.836 0.593 0.103", "H 4.272 -0.848 -0.057", "H -3.119 0.385 0.133", "H -3.430 1.252 -1.137"]}, "notes_on_the_results": {"doubts": ["The highest point of the climb is the products' complex, and no saddle, so the barrier is only a rough one."]}, "run_times": ["search by a learned potential (OrbMol-v2) plus a model of solvation (32 atoms): 952 s on 32 vCPUs (AMD EPYC).", "convergence of saddles, with the descents to their ends, by B3LYP-D4 in C-PCM water, in PySCF, 7 runs (32 atoms): 1,119 to 1,711 s each on 16 vCPUs (AMD EPYC, Intel Xeon).", "relaxation of the lowest candidates by B3LYP-D4 in C-PCM water, in PySCF, 5 runs (32 atoms): 893 to 1,235 s each on 16 vCPUs (AMD EPYC).", "search by a learned potential (OrbMol-v2) plus a model of solvation, 8 runs (13 to 32 atoms): 51 to 1,844 s each on 16 vCPUs (AMD EPYC, Intel Xeon).", "vibrations by B3LYP-D4 in C-PCM water, in PySCF, 11 runs (32 atoms): 1,282 to 2,565 s each on 32 vCPUs (AMD EPYC, Intel Xeon).", "def2-TZVPD single points in PySCF, in four functionals in SMD water, and in ωB97M-V also in C-PCM and a vacuum, 12 runs (32 atoms): 1,172 to 1,841 s each on 8 vCPUs (AMD EPYC, Intel Xeon).", "relaxation of the lowest candidates by B3LYP-D4 in C-PCM water, in PySCF, 2 runs (13 to 15 atoms): 284 to 813 s each on 8 vCPUs (AMD EPYC).", "vibrations by B3LYP-D4 in C-PCM water, in PySCF, 4 runs (13 to 17 atoms): 212 to 398 s each on 16 vCPUs (AMD EPYC, Intel Xeon).", "relaxation of the lowest candidates by B3LYP-D4 in C-PCM water, in PySCF, 4 runs (8 to 17 atoms): 66 to 276 s each on 4 vCPUs (AMD EPYC, Intel Xeon).", "def2-TZVPD single points in PySCF, in four functionals in SMD water, and in ωB97M-V also in C-PCM and a vacuum, 6 runs (8 to 17 atoms): 176 to 780 s each on 4 vCPUs (AMD EPYC, Intel Xeon).", "search by a learned potential (OrbMol-v2) plus a model of solvation, 2 runs (8 to 10 atoms): 161 to 288 s each on 4 vCPUs (AMD EPYC).", "vibrations by B3LYP-D4 in C-PCM water, in PySCF, 2 runs (8 to 10 atoms): 79 to 194 s each on 4 vCPUs (AMD EPYC)."]}